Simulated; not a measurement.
{"formula": "KNiPS4", "space_group": "P4_2/mnm", "property": "electric field gradients and quadrupole couplings", "method": {"name": "r²SCAN+rVV10", "program": "our DFT code", "known_error": "In our tests on 74 crystals, 83 quadrupole couplings of various elements lay typically 10% from the measured ones, and within 25% four times in five, though small ones can be far off."}, "notes": ["The gradients are for atoms at rest. Vzz is the tensor's principal value of largest size. A coupling is the size of eQVzz/h, for the isotope's tabulated quadrupole moment Q (Stone, IAEA, INDC(NDS)-0833, 2021). A site's number counts its element's sites in the structure's order.", "The remaining notes are on the crystal's structure and ground state.", "The gap in r²SCAN+rVV10 is typically 20 to 30% too narrow, by our tests."], "caution": "Some of these results are doubtful; see the notes after them.", "values": {"sites": {"K": {"Vzz_1e21_V_per_m2": -0.52, "asymmetry": 0.0, "Vzz_axis": "along c", "isotope": "39K", "quadrupole_coupling_size_MHz": 0.755, "highest_NQR_line_MHz": 0.378}, "Ni1": {"Vzz_1e21_V_per_m2": -19.5, "asymmetry": 0.05, "isotope": "61Ni", "quadrupole_coupling_size_MHz": 76.4, "highest_NQR_line_MHz": 38.2}, "Ni2": {"Vzz_1e21_V_per_m2": -19.3, "asymmetry": 0.04, "isotope": "61Ni", "quadrupole_coupling_size_MHz": 75.7, "highest_NQR_line_MHz": 37.8}, "P": {"Vzz_1e21_V_per_m2": -0.67, "asymmetry": 0.83}, "S1": {"Vzz_1e21_V_per_m2": 15.3, "asymmetry": 0.78, "isotope": "33S", "quadrupole_coupling_size_MHz": 25.7, "highest_NQR_line_MHz": 14.1}, "S2": {"Vzz_1e21_V_per_m2": 15.1, "asymmetry": 0.76, "isotope": "33S", "quadrupole_coupling_size_MHz": 25.3, "highest_NQR_line_MHz": 13.8}}}, "structure": {"cell": {"a": 8.243, "c": 10.558}, "sites": [["K", "4d", 0, 0.5, 0.25], ["Ni", "2a", 0, 0, 0], ["Ni", "2b", 0, 0, 0.5], ["P", "4f", 0.2495, 0.2495, 0], ["S", "8i", 0.2337, 0.4969, 0], ["S", "8j", 0.1354, 0.1354, 0.1463]], "relaxed_in": "r²SCAN+rVV10", "starting_structure": "a calculated one from the Materials Project"}, "ground_state": {"method": "r²SCAN+rVV10", "program": "our DFT code", "energy_above_hull_meV_per_atom": 19, "magnetic_order": "none"}, "notes_on_the_results": {"notes": ["The gradient at Ni1 and Ni2 is less sure than the known error says. In our repeats of gradients over 0.3 × 10²¹ V/m² that passed our other checks, our DFT code's and VASP's sizes differed by over a quarter at 17 of 48 sites of Ni and 12 of 44 of Ir, against 4% of all others.", "Where the asymmetry is near 1, Vzz's sign and axis say little."]}, "run_times": {"this_property": ["Our DFT code, r²SCAN+rVV10 single point with electric field gradients (28 atoms, 64 k-points): 24 s on 16 vCPUs (AMD EPYC)."]}}